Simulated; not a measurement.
{"formula": "SrAu2O4", "space_group": "I4_1/a", "property": "point defect", "of": {"defect": "C on O's site"}, "method": {"name": "r²SCAN supercell at one k-point, searched from several starting structures in PBEsol, corrected for its size, and set against HSE06's band edges", "program": "VASP 6.6.1, with our DFT code for the band edges and the permittivity, and pydefect 0.10.1 for the correction", "known_error": "Twenty-four acceptors' levels were 0.26 eV from measured ones on average, and mostly too deep; formation energies were 0.5 eV off for Schottky and Frenkel pairs, nearly all in halides, and a like calculation of neutral oxygen vacancies was 0.8 eV off."}, "notes": ["Charges from +2 to −2 were calculated, in a supercell of 70 atoms whose images lie 10.2 Å apart. There, at one mean-value k-point, away from Γ, VASP relaxed 16 defect structures with PBEsol, and then, with r²SCAN, the best at each charge that the defect held. A relaxation stops, often at its first step in the second functional, once it is predicted to gain under 4 meV more in the first or 8 meV in the second, and that gain is counted. One that runs out of steps may have up to 50 meV left. The size correction (after Kumagai and Oba) uses a static permittivity of 8.9 to 10.8 by axis.", "The remaining notes are on the crystal's structure and ground state.", "In our tests on compounds of Rh, Ir, Pd, Pt or Au with oxygen or a halogen, the gap in r²SCAN was typically 30 to 50% narrower than HSE06's, which may itself be too wide.", "With spin–orbit coupling a gap in r²SCAN is usually too narrow, so it needn't be nearer the real one than the gap without."], "caution": "Some of these results are doubtful; see the notes after them.", "values": {"host_band_gap_eV": 3.25, "stable_charges": null, "transition_levels": [{"charges": "+1/0", "above_valence_band_eV": null, "below_conduction_band_eV": null}], "formation_energy_with_fermi_level_at_valence_band_top_eV": {"+1": null, "0": 7.86, "-1": 11.29}, "formation_energy_with_fermi_level_in_mid_gap_eV": 7.86, "growth_for_these_energies": {"chemical_potentials_from_elements_at_0_K_eV": {"C": -4.49, "O": -0.88}, "in_equilibrium_with": ["elemental Au", "solid Sr₅Au₂O₈ from the Materials Project", "solid SrCO₃ from the Materials Project"]}, "unpaired_electrons": {"+1": 1, "0": 0}}, "structure": {"origin_choice": 2, "cell": {"a": 6.213, "c": 10.188}, "sites": [["Sr", "4a", 0, 0.25, 0.125], ["Au", "8d", 0, 0, 0.5], ["O", "16f", 0.151, 0.4692, 0.3268]], "relaxed_in": "r²SCAN", "starting_structure": "a measured one from the Crystallography Open Database"}, "ground_state": {"method": "r²SCAN", "program": "our DFT code", "energy_above_hull_meV_per_atom": 0, "magnetic_order": "none"}, "notes_on_the_results": {"notes": ["Aligned by the mean electrostatic potential, HSE06's valence-band top lies 0.92 eV below r²SCAN's, and its conduction-band bottom 0.43 eV above r²SCAN's, whose gap is 1.90 eV with the supercell's settings. These values leave out spin–orbit coupling, which narrows the ground state's gap by 0.11 eV. Unless it is said below, a deep level stays put while those edges move, so its depth changes by that edge's shift.", "It isn't known whether the defect can turn negative. At a charge of +1 the hole has a wide orbital made of the band's own states, so that hole's energy is counted from the valence-band top, and moves with it from r²SCAN to HSE06.", "At a charge of 0, it has 1 O at 1.23 Å and 2 Au at 1.95 to 2.04 Å, where O had 2 Au at 2.01 Å and 2 Sr at 2.61 to 2.64 Å (of which 2 Sr are now 3.14 to 3.72 Å away), and lies 1.0 Å off the site, and one O atom has moved 1.4 Å off its site. At a charge of +1, with one unpaired electron and 55% of the atoms' spin on two O and one Au, it has 1 O at 1.24 Å and 2 Au at 1.95 to 2.02 Å, where O had 2 Au at 2.01 Å and 2 Sr at 2.61 to 2.64 Å (of which 2 Sr are now 3.12 to 3.71 Å away), and lies 1.0 Å off the site, and one O atom has moved 1.3 Å towards the defect's site.", "By these energies the crystal can't form from O₂ at 1000 K and 1 bar (−1.10 eV for O), so the growth that needs the least of that gas is taken, whether or not it is the best.", "The following capture's numbers are only for information, and aren't settled, since the energy of one of its two charges isn't. At a charge of +1 the defect can capture an electron from the conduction-band bottom, which frees 2.96 eV. The atoms then move, by 2.3 amu^½ Å in mass-weighted distance, and give 0.28 eV to phonons, so the emission peaks at 2.68 eV. Of that relaxation, 0.11 eV is the correction for the cell's size, mostly for the ions' polarisation beyond it. The motion and its forces are only those within the cell. By the forces that set off that motion, the phonons' mean energy is 57 meV, and so the Huang–Rhys factor is 4.9. That makes the band 0.30 eV wide at half its height in the cold, and 0.33 eV at 300 K. The two states' parabolas cross 6.5 eV up, which is the classical barrier to capture without light. Any error in HSE06's gap passes into these energies.", "This method gives each carrier all of its band edge's move from r²SCAN to HSE06, or none of it, though a carrier may really take a part. Carriers that several atoms near the defect share are given none, which may leave the calculated state too low at a charge of +2. Carriers in a wide orbital are given all of it, which raises the calculated state by 1.8 eV at a charge of +2, 0.9 eV at +1 and 0.9 eV at −2, and may be too much. So the energy at a charge of +2, +1 or −2 turns on that, and isn't settled. That leaves the list of stable charges and the level (+1/0) unsettled.", "These numbers aren't settled, and are only for information. The charges that came out stable are +1 and 0. With the Fermi level at the valence-band top, the formation energy came out at 9.45 eV at a charge of +2, 7.56 eV at +1 and 15.78 eV at −2. Counted from the valence-band top, the runs put the level (+1/0) at 0.30 eV.", "Only the nearest neighbours are listed, so longer bonds may be left out. HSE06 often makes so wide a gap too narrow, by a few tenths of an eV or, in the widest, by over 2 eV, so levels may lie further from one edge or both than is given, and one just inside the true gap may be missed. The edges' error also passes into the formation energies of charged states, and of those with a shallow or localised carrier."]}, "run_times": {"this_property": ["Our DFT code, r²SCAN single point (14 atoms, 4×4×4 k-mesh): 8 s on 4 vCPUs (AMD EPYC).", "Our DFT code, HSE06 single point with band energies (14 atoms, 4×4×4 k-mesh, bands at 2 k-points): 44 s on 16 vCPUs (AMD EPYC).", "Our DFT code, r²SCAN single point with band energies (14 atoms, 5×5×5 k-mesh, bands at 4 k-points): 10 s on 4 vCPUs (AMD EPYC).", "Our DFT code, r²SCAN DFPT Γ-point phonons, permittivity and Born charges with their ground state (14 atoms, 75 k-points, further k-points of its own for the field's response): 20 s on 16 vCPUs (AMD EPYC).", "pydefect, finite-size charge corrections, 18 runs: 2 s each on 4 vCPUs (AMD EPYC), summing to 36 s.", "Its runs, timed or not, include those on the perfect crystal, and any on an element, but not those behind its hull of competing phases."]}}